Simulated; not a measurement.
{"property": "capture of carriers at a defect's level", "host": "zinc-blende GaAs", "formula": "GaAs", "space_group": "F-43m", "defect": "Sn on a site of Ga next to a vacancy of As", "symbol": "Sn_Ga–v_As", "level": "(+1/0)", "series": ["Capture at the levels of Sn_Ga–v_As in zinc-blende GaAs", "Capture at the (+1/0) level of Sn_Ga in zinc-blende GaAs, alone and with a neighbouring defect", "Capture at the (+1/0) level of v_As in zinc-blende GaAs, alone and with a neighbouring defect"], "method": "Every value is calculated by DFT, and not measured, in our plane-wave PAW DFT code. Each is under its method's name: the screened hybrid HSE06; DD-r²SCAN, which is r²SCAN with a share of 1/ε∞ = 0.086 of unscreened exact exchange; the middle-range hybrid HISS; or plain r²SCAN, whose gap is too narrow. The cell has 216 sites, on r²SCAN's lattice, with one mean-value k-point and smooth cutoffs centred on 300 eV (HSE06 and HISS) and 360 eV (DD-r²SCAN and r²SCAN). The defect's runs and the band edges take large frozen cores for As. Each charge's start came from a search of many sites, shapes and spins in r²SCAN and HSE06, on an earlier build. HSE06 relaxed those starts. To find two states that a downhill path joins, one charge's structure is then given the other charge and relaxed. Each method relaxed both states at those spins, and followed each along the line through the minima, with closed shells kept unpolarised. Lower electronic states were searched for at both minima's structures, and not at the other points. The points take a looser SCF tolerance than the default, which moved a test's energy by under 0.2 meV. Where the carrier leaves its orbital on the defect, the difference of the two curves is extended as a straight line. Levels have Kumagai and Oba's correction (Phys. Rev. B 89, 195205), and count from that method's own band edges. The ions beyond the cell are added, as a second vibration that a point charge displaces, to the relaxation energies, Huang–Rhys factors, light, barriers and cross-sections. Cross-sections follow Alkauskas, Yan and Van de Walle (Phys. Rev. B 90, 075202), on each method's anharmonic curves. All take HSE06's electron–phonon coupling with the bands within 26 meV of the edge, uncorrected for the cell's charge, and a point charge's Sommerfeld factor at HSE06's harmonic mean mass. That analysis is by our own code. There is no spin–orbit coupling, dispersion term, vibrational entropy or narrowing of the gap by vibrations.", "lab_check": {"result": "This kind missed most of the marks that were set before it was compared with measurements. Only its levels passed. The figures are HSE06's, mostly for Si, Ge and GaN, and no gate oxide or silicon nitride was checked.", "levels": "Passed in HSE06 and DD-r²SCAN, and missed in the other two. 55 of 57 were found, and missed by 0.13 eV on average (10% of the gap), and by up to 0.67. DD-r²SCAN's missed by 0.13, HISS's by 0.18 and r²SCAN's by 0.28. Differences within a host missed by 0.14 eV, which is 90% of their mean size, though those over 0.2 eV had the right sign in 93% of pairs. The only three in oxides (Ga₂O₃ and ZnO) were all about 0.4 eV too shallow (34 to 71% of their depth). HSE06's gaps of GaN and AlN are 8% too narrow, and the other hybrids' 5 to 16% too wide. Oxides' gaps may be further off.", "relaxation_energies": "Missed. 20 were too large by 0.17 eV on average (53% of the measured mean), as an offset and not a factor, and the other hybrids' were larger still. In GaN about 0.07 eV of that comes from how the measured ones are defined. Changes within a host were good to 28%, and those over 0.1 eV had the right sign in 96% of pairs. Ten phonon energies were 37% too low, largely as they leave out the ions beyond the cell.", "light": "Missed. All 16 energies were too low, by 0.45 eV on average (17%; DD-r²SCAN's missed by 12% and HISS's by 11%) and by up to 1.3 in ZnO, though changes over 0.2 eV within a host all had the right sign. Ten widths in GaN were within 11% on average, but their order was unreliable.", "cross_sections": "Missed badly. 30 of 44 got a value. The 16 that release under three times their relaxation energy were off by a median factor of 10, and by up to 10⁵. The other 14 were off by a median factor of about 6,000, and by up to 10¹⁰ or more, nearly all too low, as were all 7 at attractive centres.", "barriers": "Missed. The cross-sections' own had a value for only 11, which missed by 0.02 eV on average, or as much as their size. Of the 16 classical barriers on the curves, 8 were under 0.1 eV, and the rest were 0.12 to 2.3 eV. So a high barrier or a small cross-section here doesn't show that the real capture is slow."}, "known_error": "A random sample, of 69 levels of 25 defects, was repeated in HSE06 in a cell about twice as large, at one k-point. In gaps over 2 eV the levels moved by 0.3% of the gap on average, the relaxation energies by 1.5% of their mean and the barriers by 5% of theirs. In narrower gaps those were 1.3%, 7% and 27%, the last mostly in a few cases. Cross-sections typically moved under twofold, but at worst by over 10⁵ (in Ge). By the later, fuller set of those repeats, about one in nine distances between the minima, and one in seven Huang–Rhys factors, moved by 10% or more. Searching 26 crossings in all coordinates changed their barriers by about 20% of their mean, and lowered 5 by over 0.1 eV. In a small cell, VASP's HSE06 repeated 172 sums of the two relaxation energies to 0.3% of their mean in the wider gaps, and to 0.5% in the narrower. In one more it ended in another electronic state, and was 55% higher. A barrier that rests on an extended curve is rough. Searching 61 defects again, with three times the random moves, found a lower state at 7 of their 183 stable charges (4%).", "definitions": "Q is the mass-weighted distance along the straight line from the higher charge's minimum (x = 0) to the lower's (x = 1). A charge's relaxation energy is its energy at the other's structure above its own minimum. Its phonon energy is from the cell's curvature along Q about that minimum, and its Huang–Rhys factor counts the phonons in its relaxation. A barrier on the curves is the least classical energy at which the two states meet, with the carrier at its band's edge. Tunnelling or a crossing off the line can make a real activation energy far lower, and a repulsive centre's field adds to it. Marcus's is (released − λ)²/4λ, for the mean relaxation energy λ, where the two are within twofold. A capture is inverted if it releases more than the final charge's relaxation energy. Light's energies are vertical ones, between the level and that band's edge. They're given where they lie in the gap and both charges keep the carrier on the defect, and don't show that it glows. A width is at half height, for a Gaussian. It takes one vibration along the line for all those in the cell, and so is narrower than they would give wherever soft and stiff ones both take part. A cross-section is for direct capture by many phonons alone, into one final structure, and is the coefficient over √(3kT/m), with the density-of-states mass. It leaves out capture through excited or hydrogen-like states, other vibrations, Auger capture and light, so a real one can be far larger. The carrier is taken to be in its band, though many oxides trap holes by themselves. A host's atom between the sites, with an empty site beside it, has sometimes just swung aside by about 1 Å, with its bonds whole. A small v is a vacancy.", "notes_with_values_in_HSE06_unless_they_name_another_method": ["Some of these results are doubtful; see the notes after them."], "band_gap_eV": {"HSE06": 1.35, "DD-r²SCAN": 1.35, "HISS": 1.72, "r²SCAN": 0.96}, "level_above_valence_band_eV": {"HSE06": 0.41, "DD-r²SCAN": 0.51, "HISS": 0.76, "r²SCAN": 0.28}, "distance_between_the_minima_u½Å": {"HSE06": 7.76, "DD-r²SCAN": 10.68, "HISS": 10.75, "r²SCAN": 10.39}, "longest_move_of_an_atom_Å": {"HSE06": 0.53, "DD-r²SCAN": 0.91, "HISS": 0.92, "r²SCAN": 0.88}, "part_of_each_relaxation_energy_from_ions_beyond_the_cell_eV": 0.01, "states": [{"charge": 1, "net_spin_μB": 1, "structure_in_HSE06": "One Sn lies 0.56 Å from a 4-fold site of Ga, with 3 As at 2.69 Å. A 4-fold site of As is empty, 1.90 Å from the Sn.", "relaxation_is_a_rough_one_from_an_extended_curve_in": "r²SCAN", "relaxation_energy_eV": {"HSE06": 0.36, "DD-r²SCAN": 0.44, "HISS": 0.59, "r²SCAN": 0.37}, "phonon_energy_meV": {"HSE06": 8, "DD-r²SCAN": 9, "HISS": 10, "r²SCAN": 8}, "Huang_Rhys_factor": {"HSE06": 45.0, "DD-r²SCAN": 48.0, "HISS": 59.0, "r²SCAN": 43.0}}, {"charge": 0, "net_spin_μB": 0, "structure_in_HSE06": "One Sn lies 0.49 Å from a 4-fold site of Ga, with 3 As at 2.67 to 2.71 Å. A 4-fold site of As is empty, 1.99 Å from the Sn. Of the host's other atoms, these have drawn together: Ga–Ga from 4.01 to 2.78 Å.", "relaxation_energy_eV": {"HSE06": 0.55, "DD-r²SCAN": 0.62, "HISS": 0.64, "r²SCAN": 0.56}, "phonon_energy_meV": {"HSE06": 14, "DD-r²SCAN": 14, "HISS": 14, "r²SCAN": 13}, "Huang_Rhys_factor": {"HSE06": 38.0, "DD-r²SCAN": 44.0, "HISS": 45.0, "r²SCAN": 42.0}}], "electron_capture": {"reaction": "Sn_Ga–v_As(+1) + e⁻ → Sn_Ga–v_As(0)", "centre": "attractive", "energy_released_eV": {"HSE06": 0.94, "DD-r²SCAN": 0.84, "HISS": 0.95, "r²SCAN": 0.68}, "barrier_rests_on_an_extended_curve_in": "HSE06", "barrier_on_the_curves_eV": {"HSE06": "0.1 to 0.2, by where the extension begins", "DD-r²SCAN": 0.27, "HISS": "not found, as the level stops moving", "r²SCAN": 0.06}, "Marcus's_barrier_eV": {"HSE06": 0.13, "DD-r²SCAN": 0.04, "HISS": 0.05, "r²SCAN": 0.03}, "emitted_light_eV": {"HSE06": 0.39, "DD-r²SCAN": 0.22, "HISS": 0.31, "r²SCAN": 0.12}, "its_width_at_0_K_eV": {"HSE06": 0.13, "DD-r²SCAN": 0.09, "HISS": 0.09, "r²SCAN": 0.08}, "absorbed_light_that_frees_the_carrier_eV": {"HSE06": 1.3, "DD-r²SCAN": 1.28, "HISS": 1.54}, "no_cross_section": "The curves give none."}, "hole_capture": {"reaction": "Sn_Ga–v_As(0) + h⁺ → Sn_Ga–v_As(+1)", "centre": "neutral", "energy_released_eV": {"HSE06": 0.41, "DD-r²SCAN": 0.51, "HISS": 0.76, "r²SCAN": 0.28}, "barrier_rests_on_an_extended_curve_in": "HSE06, DD-r²SCAN and r²SCAN", "barrier_on_the_curves_eV": {"HSE06": 0.0, "DD-r²SCAN": 0.01, "HISS": 0.08, "r²SCAN": 0.02}, "Marcus's_barrier_eV": {"HSE06": 0.0, "DD-r²SCAN": 0.0, "HISS": 0.01, "r²SCAN": 0.02}, "emitted_light_eV": {"DD-r²SCAN": 0.07, "HISS": 0.18}, "its_width_at_0_K_eV": {"HISS": 0.11}, "absorbed_light_that_frees_the_carrier_eV": {"HSE06": 0.96, "DD-r²SCAN": 1.13, "HISS": 1.41, "r²SCAN": 0.84}, "direct_multiphonon_cross_section_at_300_K_cm²": {"HSE06": 6.2e-14}, "in_HSE06": {"coupling_eV_per_u½Å": 0.0086, "coupling_taken_at": "Sn_Ga–v_As(+1)", "Sommerfeld_factor_at_300_K": 1.0, "coefficient_at_300_K_cm³_per_s": 9.5e-07, "cross_section_cm²": {"150 K": 9.9e-14, "450 K": 4.4e-14}, "its_activation_energy_near_300_K_eV": -0.02}}, "agreement_between_methods": {"the_level_lies": {"in the gap's lower half": "HSE06, DD-r²SCAN, HISS and r²SCAN"}, "the_lower_barrier_on_the_curves_is": {"the hole's": "DD-r²SCAN", "neither, within 0.05 eV or both too high": "r²SCAN"}, "the_electron's_capture_is": {"inverted": "HSE06, DD-r²SCAN, HISS and r²SCAN"}, "the_hole's_capture_is": {"inverted": "HSE06, DD-r²SCAN and HISS", "not inverted": "r²SCAN"}, "range_of_λ_among_the_hybrids_as_percent_of_its_mean": 30}, "atoms_in_HSE06": {"orbital_that_takes_the_carrier": "By Löwdin's projections at x = 0.4 and one k-point, which can make like atoms differ, it has 16% on Ga1 (mostly p), 16% on Ga2 (mostly p) and 16% on Sn1 (mostly s), and 12% on the half of the atoms that is furthest from the defect.", "bonds_and_near_distances_that_change_most_Å_from_+1_to_0": ["Ga2–Ga1 3.833 → 2.777", "Ga2–As5 2.479 → 2.694", "Ga1–As4 2.480 → 2.694", "Ga3–Ga2 4.281 → 4.096", "Ga3–Ga1 4.274 → 4.096", "Ga2–Sn1 3.570 → 3.456", "Ga2–As7 2.445 → 2.500", "As6–Ga1 2.446 → 2.500", "As8–Ga2 2.444 → 2.484"], "shortest_distances_between_a_vacancy's_neighbours_Å": ["Ga–Ga 3.83 → 2.78 (4.01 in the perfect crystal)", "Ga–Sn 3.56 → 3.46 (4.01 in the perfect crystal)", "Ga–Sn 3.57 → 3.46 (4.01 in the perfect crystal)", "Ga–Sn 3.83 → 3.84 (4.01 in the perfect crystal)", "Ga–Ga 4.27 → 4.10 (4.01 in the perfect crystal)", "Ga–Ga 4.28 → 4.10 (4.01 in the perfect crystal)"], "columns": "atom | place at x = 0, in Å from the defect's middle | move to x = 1, in Å | moments at x = 0 and 1, in μB | Bader charges likewise", "nearest_atoms": ["Sn1 | 0.54 -0.56 0.54 | 0.01 -0.13 0.01 | 0.10 0.00 | 0.53 0.55", "Ga1 | 0.81 2.02 -1.90 | -0.40 0.02 0.34 | 0.17 0.00 | 0.61 0.56", "Ga2 | -1.90 2.03 0.81 | 0.35 0.02 -0.40 | 0.16 0.00 | 0.61 0.56", "As1 | 2.30 -2.28 -0.54 | 0.04 -0.06 0.01 | 0.04 0.00 | -0.80 -0.82", "As2 | -0.54 -2.28 2.30 | 0.01 -0.06 0.04 | 0.05 0.00 | -0.80 -0.82", "As3 | 2.27 0.56 2.27 | -0.01 -0.03 -0.01 | 0.01 0.00 | -0.80 -0.81", "Ga3 | -2.15 -1.05 -2.15 | 0.00 -0.04 0.00 | 0.02 0.00 | 0.73 0.74", "As4 | 2.23 0.56 -3.31 | -0.17 0.08 0.16 | 0.01 0.00 | -0.79 -0.78", "As5 | -3.31 0.56 2.23 | 0.16 0.08 -0.17 | 0.01 0.00 | -0.79 -0.78", "As6 | 2.29 3.39 -0.51 | -0.04 0.00 0.00 | 0.03 0.00 | -0.79 -0.81", "As7 | -0.51 3.39 2.29 | -0.01 0.00 -0.04 | 0.02 0.00 | -0.79 -0.81", "As8 | -3.37 3.40 -0.57 | 0.01 0.03 0.00 | 0.04 0.00 | -0.79 -0.81"]}, "curves_in_HSE06": {"columns": "x | Q in u½Å | the cell's energy in eV above its own minimum, of Sn_Ga–v_As(+1) | of Sn_Ga–v_As(0). Brackets mark a point that the curve leaves out, as one charge's electrons are changing their state there or before it, and a dash one that wasn't obtained.", "points": ["-1.95 | -15.11 | 2.619 | –", "-1.54 | -11.92 | 1.467 | (2.640)", "-1.07 | -8.32 | 0.634 | (1.676)", "-0.56 | -4.37 | 0.159 | 1.008", "0.00 | 0.00 | 0.000 | 0.538", "0.20 | 1.55 | 0.017 | 0.398", "0.40 | 3.10 | 0.062 | 0.266", "0.60 | 4.66 | 0.131 | 0.143", "0.80 | 6.21 | 0.221 | 0.044", "1.00 | 7.76 | 0.345 | 0.000", "1.38 | 10.69 | (0.859) | 0.330", "1.48 | 11.52 | – | 0.634", "1.65 | 12.80 | – | 1.478", "1.79 | 13.86 | – | 2.699"]}, "host_crystal": {"primitive_cell_Å": ["2.8340 -2.8341 0.0000", "-2.8340 0.0000 -2.8340", "2.8340 2.8341 0.0000"], "supercell_matrix": [[3, 6, 3], [3, 0, 3], [3, 0, -3]], "nearest_image_Å": 17, "means_over_directions_in_r²SCAN": {"optical_permittivity": 11.67, "static_permittivity": 13.6, "mean_longitudinal_optical_phonon_meV": 36}, "masses_of_one_band_and_valley_in_HSE06": {"electron": {"density_of_states": 0.061, "harmonic_mean": 0.061}, "hole": {"density_of_states": 0.58, "harmonic_mean": 0.13}}}, "notes_on_the_results": {"notes_with_values_in_HSE06_unless_they_name_another_method": ["This Sn_Ga–v_As(+1) lies 0.05 eV above the lowest that was found at that charge, though at one k-point that may only reflect how it's turned. The level between the two charges' lowest states is at 0.46 eV from the valence band's edge.", "Sn_Ga–v_As(+1) is never the lowest charge (a negative U), by at least 0.13 eV: +2 and 0 are equal at 0.59 eV from the valence band's edge.", "In DD-r²SCAN, HISS and r²SCAN an atom ended over 0.25 Å from its start, so the values are for another structure than HSE06's.", "In DD-r²SCAN, HISS and r²SCAN an atom moves by over 0.6 Å, so one straight vibration describes the change only roughly.", "In HISS the level stops moving along the line before it reaches the conduction band. An excited state, which an extended curve may follow, or other motions could still take it there, so this doesn't show that electrons are captured slowly.", "In this host bonds that should be equal can come out slightly unequal. "]}, "run_times": ["HSE06 relaxation and search for lower electronic states in our DFT code, 3 runs (215 atoms): 27 to 38 s each on one H100.", "HSE06 in our DFT code: both charges' relaxations, the points of both curves, and the searches for lower electronic states (215 atoms): 291 s on one H100.", "HSE06 relaxation of the perfect supercell, and band edges in the primitive cell, in our DFT code (216 atoms): 13 s on one H200.", "HSE06 electron–phonon couplings with the band edges in our DFT code (215 atoms): 189 s on one H100.", "DD-r²SCAN in our DFT code: both charges' relaxations, the points of both curves, and the searches for lower electronic states (215 atoms): 450 s on one H100.", "DD-r²SCAN relaxation of the perfect supercell, and band edges in the primitive cell, in our DFT code (216 atoms): 17 s on one H100.", "HISS in our DFT code: both charges' relaxations, the points of both curves, and the searches for lower electronic states (215 atoms): 389 s on one H100.", "HISS relaxation of the perfect supercell, and band edges in the primitive cell, in our DFT code (216 atoms): 24 s on one H100.", "r²SCAN in our DFT code: both charges' relaxations, the points of both curves, and the searches for lower electronic states (215 atoms): 2,995 s on 32 vCPUs (AMD EPYC 9755).", "r²SCAN relaxation of the perfect supercell, and band edges in the primitive cell, in our DFT code (216 atoms): 34 s on 32 vCPUs (AMD EPYC)."]}